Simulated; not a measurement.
{"formula": "Na2MnSnCl6", "space_group": "R3", "property": "Bader charges", "method": {"name": "r²SCAN+U+rVV10 (U = 1.7 eV on Mn), with Bader's analysis of the density", "program": "our DFT code", "known_error": "In our tests on over 100 crystals, our DFT code's and VASP's mean charges of an element differed by 0.01 e in the median, and by about 0.3 e at most, in perchlorates, where our DFT code's match a calculation with all the electrons."}, "notes": ["A Bader charge is not an oxidation state: in a salt it's usually smaller, and in an alloy it also counts how the atoms share the space.", "Our own script averages the atoms' charges, and gives any maximum of the density on a bond between two like atoms of a non-metal or metalloid to those atoms.", "The values leave out spin–orbit coupling.", "The remaining notes are on the crystal's structure and ground state.", "In our tests on five chlorides and bromides, the gap in r²SCAN with a U was up to 1.5 eV too narrow.", "With spin–orbit coupling a gap in r²SCAN+U+rVV10 is usually too narrow, so it needn't be nearer the real one than the gap without.", "r²SCAN+U+rVV10 can choose the wrong magnetic order, or give one to a crystal that really has none."], "values": {"mean_charges_e": {"Na": 0.88, "Mn": 1.47, "Sn": 1.35, "Cl": -0.76}, "mean_basin_volumes_Å3": {"Na": 9.2, "Mn": 11.6, "Sn": 22.4, "Cl": 32.5}}, "structure": {"cell": {"a": 6.839, "c": 18.466}, "sites": [["Na", "3a", 0, 0, 0], ["Na", "3a", 0, 0, 0.4922], ["Mn", "3a", 0, 0, 0.6921], ["Sn", "3a", 0, 0, 0.1969], ["Cl", "9b", 0.0062, 0.363, 0.4278], ["Cl", "9b", 0.041, 0.6682, 0.2688]], "relaxed_in": "r²SCAN+U+rVV10 (U = 1.7 eV on Mn)", "starting_structure": "a calculated one from the Alexandria database"}, "ground_state": {"method": "r²SCAN+U+rVV10", "program": "our DFT code", "energy_above_hull_meV_per_atom": 39, "magnetic_order": "antiferromagnetic"}, "run_times": {"this_property": ["Our DFT code, r²SCAN+U+rVV10 single point with Bader charges (20 atoms, 100 k-points, spin-polarised): 1.8 min on 16 vCPUs (Intel Xeon)."]}}